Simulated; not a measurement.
{"property": "adsorption energy", "adsorbate": "H2S", "adsorbate_name": "hydrogen sulfide", "adsorbate_formula": "H2S", "surface": "bare Nb(110)", "series": ["Adsorption of the hydrides of Si, P, S and Cl on bare Nb(110), changing the element", "Adsorption of H2S on the close-packed faces of bare metals, changing the metal"], "definition": "The energy of the slab with one adsorbate, less those of the relaxed clean slab and the free adsorbate, so that a negative one means binding. It has no zero-point, thermal or spin–orbit term.", "method": "Plane-wave PAW DFT, with a dipole correction and Gaussian smearing of 0.2 eV, extrapolated to none. r²SCAN+rVV10 relaxed the slabs at a cutoff of 570 eV with a Γ-centred 3×3 mesh. rev-vdW-DF2, vdW-DF2 and RPBE each relaxed the lowest structure and its references again, with no search of its own (so a looser form may be lower in it) and with the slab scaled to its own lattice, at 510 eV (570 for vdW-DF2). The free adsorbate is in a box, at Γ with 0.01 eV of smearing. The DFT code's cutoffs are the middle of a smooth edge, and its single points have its search for lower electronic states. The slab's runs have no spin.", "slab": "The slab was cut from the bulk crystal, with 4 atomic layers. The lowest 2 are held at the bulk's places. Its cell has 64 Nb, and one adsorbate on one side, which is 0.81 per nm².", "search": "The learned potential PET-MAD with D3 and another learned potential proposed poses from 208 starts and 24 further moves. DFT took a few steps in 12 trials, and went on to relax 6. The search was for the whole molecule, and didn't look for its reactions, whose products may lie much lower. Starts were put in contact, so a barrier may lie between the gas and a structure here.", "known_errors": "Against 16 measured energies of NH₃ and small organic molecules on Cu, Ag, Au and Pt, r²SCAN+rVV10 failed our check. It missed them by 0.22 eV on average (31% of their mean), always binding too strongly, and changes between like cases by 0.22 eV (42%). The other methods' errors in the energies were 11% in rev-vdW-DF2, 34% in vdW-DF2 and 55% in RPBE (4 cases). Against the RPA on its own structures, on Cu, Ru, Mo and TiN, r²SCAN+rVV10 bound molecules more strongly by 0.42 eV on average (44%, in 38 cases), and atoms and radicals by 0.45 eV (12%, in 17). rev-vdW-DF2 did so by 21% and 13%. In 70 random cases, two searches that were at least as thorough as this one differed by over 0.05 eV in five (by up to 1.2 eV, or about 50%), and in a sixth only one of them found a minimum with the molecule whole. So a lower structure is missed in a few per cent or more. In 25 cases, 1.3 to 2 times the area moved the energy by 0.02 eV on average (1%), and 0.19 at most. On ten metallic faces two more held layers moved CO's and O's energies by 0.06 eV on average (2%), and by 0.13 at most.", "adsorption_energy_eV": {"r²SCAN+rVV10": -1.28, "rev-vdW-DF2": -1.12, "vdW-DF2": -0.64, "RPBE": -0.62}, "agreement": "The 4 functionals agree on the sign. They span 0.66 eV, or 52% of r²SCAN+rVV10's value.", "lower_product_from_another_start": {"about": "So in r²SCAN+rVV10 the whole adsorbate is at best metastable. The barrier to this wasn't calculated and may be high, and other products may lie lower.", "binding": "It is split into S (bonded to the surface's Nb) and 2 × H (bonded to the surface's Nb). Within the adsorbate 2 S–H bonds opened.", "energy_from_the_same_zero_eV": {"r²SCAN+rVV10": -5.78, "rev-vdW-DF2": -5.23, "vdW-DF2": -4.65, "RPBE": -4.62}}, "log10_of_the_desorption_rate_per_s": {"about": "Only an estimate, which takes the binding energy for the barrier. Its prefactor of 1e15 per second is assumed, and could be off by two or three powers of ten. Each 0.1 eV of error in the energy is about another, and r²SCAN+rVV10 mostly binds too strongly, so the true rate is probably higher, and may lie outside the range. A reaction may come first.", "150 °C": {"r²SCAN+rVV10": 0, "range_over_the_functionals": [0, 8]}, "300 °C": {"r²SCAN+rVV10": 4, "range_over_the_functionals": [4, 10]}}, "in_r²SCAN+rVV10": {"geometry": {"about": "A bond here is a distance within 0.4 Å of the sum of two covalent radii, or 0.3 Å with H.", "binding": "Its S is bonded to 2 Nb of the surface.", "bonds_to_the_surface": {"adsorbate S (which had bonds to 2 H) to surface Nb": {"ang": [2.53, 2.53], "bond_index_ICOBI": [0.4, 0.4]}}, "height_of_its_lowest_S_over_the_outermost_Nb_ang": 2.12, "its_most_changed_bonds_free_and_adsorbed_ang": {"S–H": [[1.341, 1.363], [1.341, 1.363]]}, "angles_free_and_adsorbed_deg": {"at its bonded S": [[91.9], [92.3]]}, "largest_move_in_the_slab_but_for_H_ang": {"Nb": 0.12}, "shortest_distance_to_its_periodic_images_ang": 9.55}, "parts_of_the_energy_eV": {"straining_the_slab": 0.09, "straining_the_adsorbate": 0.02, "joining_the_two_in_those_shapes": -1.39}, "rVV10's_term_within_the_whole_eV": -0.21, "bader_charges_e": {"net_on_the_adsorbate's_atoms": -0.34, "at_its_closest_bonds_before_and_after": {"adsorbate S (which had bonds to 2 H)": [0.06, -0.32], "surface Nb": [-0.11, 0.15]}}, "dipole_of_the_free_adsorbate_debye": 1.01, "work_function_clean_and_covered_eV": [4.67, 4.15], "d_band_centre_of_the_clean_site_from_the_fermi_level_eV": {"Nb": 0.98}, "vibrations": {"about": "Harmonic and unscaled. The slab is fixed but for atoms bonded to the adsorbate (unless 6.5 or more times as heavy as their partner), so some modes are partly the slab's. The zero-point change is with all of it fixed. The adsorbed list has only modes with over 12% of their kinetic energy on the adsorbate. Modes against the surface are rough, and those under 100 cm⁻¹ aren't listed.", "free_per_cm": [2717, 2702, 1202], "adsorbed_per_cm": [2448, 2380, 1248, 534, 510, 416, 267, 229, 131, 104], "change_of_zero_point_energy_on_adsorption_eV": 0.09}, "other_relaxed_structures": [{"binding": "Its S is bonded to 2 Nb of the surface.", "closest_bonds": ["adsorbate S (which had bonds to 2 H) to surface Nb, 2.51 Å", "adsorbate S (which had bonds to 2 H) to surface Nb, 2.51 Å"], "energy_from_the_same_zero_eV": -1.23}], "structure": {"about": "In Å, from the slab's nearest atom, with z along the outward normal.", "cell_ang": [[11.411, 0.0, 0.0], [-3.804, 10.758, 0.0], [0.0, 0.0, 24.0]], "adsorbate": ["S -0.55 1.39 2.05", "H 0.39 1.68 2.99", "H -1.49 1.10 2.99"], "nearest_atoms_of_the_slab": ["Nb 0.00 0.00 0.00", "Nb -1.09 2.79 0.00", "Nb -2.98 0.07 -0.11", "Nb 1.88 2.71 -0.11", "Nb -3.94 2.77 -0.08", "Nb 2.85 0.01 -0.08", "Nb -1.98 1.39 -2.29", "Nb 0.89 1.39 -2.29", "Nb -1.96 -2.64 -0.09", "Nb 0.87 5.42 -0.09"]}}, "as_the_other_functionals_relaxed_it": {"rev-vdW-DF2": {"lattice_longer_by_percent": 0.0, "bond_from_its_S_to_Nb_ang": 2.54}, "vdW-DF2": {"lattice_longer_by_percent": 2.6, "bond_from_its_S_to_Nb_ang": 2.65}, "RPBE": {"lattice_longer_by_percent": 1.1, "bond_from_its_S_to_Nb_ang": 2.57}}, "orbital_levels_from_the_vacuum_eV": {"about": "An empty level within 1.2 eV of the vacuum is left out.", "r²SCAN+rVV10": {"free_adsorbate": {"highest_filled": -6.54}}}, "runs_below": "They are those on the slab with its adsorbate, and any that ran out of memory. The references' had like inputs, and are left out with their warnings. The first steps were stopped after six on purpose, which the DFT code can call a failure.", "run_times": ["relaxations with a learned potential, and not DFT (67 atoms): 37 s on one shared H100.", "search for poses with the learned potential PET-MAD-S 1.6.0 and D3 (67 atoms): 294 s on 16 vCPUs (Intel Xeon).", "r²SCAN+rVV10 first steps from several poses in the DFT code, 4 runs (67 atoms): 537 to 1,544 s each on 8 vCPUs (AMD EPYC, Intel Xeon).", "r²SCAN+rVV10 relaxation, 3 runs (67 atoms): 451 to 727 s each on 8 vCPUs (AMD EPYC).", "r²SCAN+rVV10 forces at displaced structures, for vibrations, in the DFT code (67 atoms): 4,204 s on 8 vCPUs (AMD EPYC).", "run in the DFT code that needed more memory: 465 s on 8 vCPUs (AMD EPYC).", "r²SCAN+rVV10 single point (67 atoms): 255 s on 16 vCPUs (AMD EPYC).", "r²SCAN+rVV10 single point, 2 runs (67 atoms): 422 to 432 s each on 8 vCPUs (AMD EPYC).", "rev-vdW-DF2 relaxation, 2 runs (67 atoms): 219 s each on 8 vCPUs (AMD EPYC).", "rev-vdW-DF2 single point, 2 runs (67 atoms): 121 to 139 s each on 8 vCPUs (AMD EPYC).", "vdW-DF2 relaxation, 2 runs (67 atoms): 280 to 309 s each on 8 vCPUs (AMD EPYC).", "vdW-DF2 single point, 2 runs (67 atoms): 138 to 154 s each on 8 vCPUs (AMD EPYC, Intel Xeon).", "RPBE relaxation, 2 runs (67 atoms): 196 to 268 s each on 8 vCPUs (AMD EPYC).", "RPBE single point, 2 runs (67 atoms): 108 to 128 s each on 8 vCPUs (AMD EPYC)."]}